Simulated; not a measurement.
{"series": "Capture at the (+2/+1) level of S on an anion's site, in several hosts", "what_changes": "the host", "about": "These values are gathered from the members' own records, and the series may have further members that aren't given here. A pair of members is compared in the methods that have both. The methods disagree on it if two put it in opposite orders, each by more than any stated margin, and it's otherwise too close to tell if one is within that margin. Signs are counted likewise. A percentage is null where the mean size is within the margin. Agreement between methods doesn't show that they're right.", "quantities": [{"quantity": "the level above the valence band, in eV", "methods_and_checks": ["DFT, in supercells of 120 to 224 sites, with the screened hybrid HSE06, r²SCAN with 1/ε∞ of exact exchange (DD-r²SCAN), the middle-range hybrid HISS and plain r²SCAN. Each has its own band edges and its own curves, along the line between the two charges' minima. A small v is a vacancy. HSE06's levels passed their lab check, missing 55 measured ones, mostly in Si, Ge and GaN, by 0.13 eV on average (10% of the gap), while HISS's and r²SCAN's failed it. HSE06's differences within a host missed by 0.14 eV, nearly their own mean size, its only three in oxides were about 0.4 eV too shallow, and no gate oxide or silicon nitride was checked."], "members": [{"member": "S_O in wurtzite ZnO", "note": "+1 is never the stable charge. Its own record has further notes.", "HISS": 0.73}, {"member": "S_O in bixbyite In₂O₃", "note": "+1 is never the stable charge. Its own record has further notes.", "HSE06": 2.08, "DD-r²SCAN": 2.46, "HISS": 2.71, "r²SCAN": 1.09}, {"member": "S_O in rutile SnO₂", "note": "+2 is never the stable charge. +1 is never the stable charge. Its own record has further notes.", "HSE06": 1.19, "DD-r²SCAN": 1.53, "HISS": 1.77, "r²SCAN": 0.03}, {"member": "S_O in β-Ga₂O₃", "note": "It lies on site 1 of O's 3 kinds (3 Ga at a mean 1.91 Å in the crystal). +1 is never the stable charge. Its own record has further notes.", "HSE06": 2.07, "HISS": 2.72, "r²SCAN": 0.9}, {"member": "S_O in monoclinic ZrO₂", "note": "It lies on site 2 of O's 2 kinds (3 Zr at a mean 2.09 Å in the crystal). +1 is never the stable charge. Its own record has further notes. In S_O(+2), S has left its site. In S_O(+1), S has left its site.", "HSE06": 2.74, "DD-r²SCAN": 2.99, "HISS": 3.33, "r²SCAN": 1.78}, {"member": "S_O in Hf₀.₅Zr₀.₅O₂ in hafnia's polar orthorhombic form, with Hf and Zr in alternate (001) planes", "note": "It lies on site 2 of O's 4 kinds (2 Hf and 1 Zr at a mean 2.11 Å in the crystal). +1 is never the stable charge. Its own record has further notes.", "HSE06": 2.44, "DD-r²SCAN": 2.66, "HISS": 3.02, "r²SCAN": 1.42}, {"member": "S_O in monoclinic HfO₂", "note": "It lies on site 2 of O's 2 kinds (3 Hf at a mean 2.08 Å in the crystal). +1 is never the stable charge. Its own record has further notes. In S_O(+2), S has left its site. In S_O(+1), S has left its site.", "HSE06": 2.53, "DD-r²SCAN": 2.87, "HISS": 3.13, "r²SCAN": 1.57}, {"member": "S_O in rock-salt MgO", "note": "Its own record has further notes. It's outside the gap in r²SCAN.", "HSE06": 0.46, "DD-r²SCAN": 1.47, "HISS": 1.13, "r²SCAN": -0.72}, {"member": "S_O in α-quartz SiO₂", "note": "Its own record has further notes. In S_O(+2), S has left its site. It's outside the gap in r²SCAN. The search for starts, in HSE06 or r²SCAN, met a state well under its own lowest S_O(+2), at this charge or another, in which the host had rearranged further or another defect had formed. That state wasn't taken as a start."}, {"member": "S_O in α-Al₂O₃", "note": "+2 is never the stable charge. +1 is never the stable charge. Its own record has further notes.", "DD-r²SCAN": 2.81, "HISS": 2.48, "r²SCAN": 0.82}]}, {"quantity": "the mean of the two charges' relaxation energies, in eV", "methods_and_checks": ["DFT, in supercells of 120 to 224 sites, with the screened hybrid HSE06, r²SCAN with 1/ε∞ of exact exchange (DD-r²SCAN), the middle-range hybrid HISS and plain r²SCAN. Each has its own band edges and its own curves, along the line between the two charges' minima. A small v is a vacancy. These missed their lab check: 20 in HSE06, mostly in GaN, were too large by 0.17 eV on average (53% of their mean), as an offset and not a factor, though changes within a host were good to 28%."], "members": [{"member": "S_O in wurtzite ZnO", "note": "+1 is never the stable charge. Its own record has further notes. HSE06's, DD-r²SCAN's and HISS's rest on an extended curve. In HISS the relaxation energy of S_O(+2) is from a calculated point that the curves leave out, where the carrier has partly spread.", "HISS": 2.57}, {"member": "S_O in bixbyite In₂O₃", "note": "+1 is never the stable charge. Its own record has further notes. HSE06's, DD-r²SCAN's, HISS's and r²SCAN's rest on an extended curve. In r²SCAN the relaxation energy of S_O(+2) is from a calculated point that the curves leave out, where the carrier has partly spread.", "DD-r²SCAN": 2.31, "HISS": 2.48}, {"member": "S_O in rutile SnO₂", "note": "+2 is never the stable charge. +1 is never the stable charge. Its own record has further notes. HSE06's, DD-r²SCAN's, HISS's and r²SCAN's rest on an extended curve. In r²SCAN the relaxation energy of S_O(+2) is from a calculated point that the curves leave out, where the carrier has partly spread.", "HSE06": 2.44, "DD-r²SCAN": 2.71, "HISS": 3.02}, {"member": "S_O in β-Ga₂O₃", "note": "It lies on site 1 of O's 3 kinds (3 Ga at a mean 1.91 Å in the crystal). +1 is never the stable charge. Its own record has further notes. HSE06's, DD-r²SCAN's, HISS's and r²SCAN's rest on an extended curve. In r²SCAN the relaxation energy of S_O(+2) is from a calculated point that the curves leave out, where the carrier has partly spread.", "HSE06": 2.61, "DD-r²SCAN": 2.98, "HISS": 3.2}, {"member": "S_O in monoclinic ZrO₂", "note": "It lies on site 2 of O's 2 kinds (3 Zr at a mean 2.09 Å in the crystal). +1 is never the stable charge. Its own record has further notes. In S_O(+2), S has left its site. In S_O(+1), S has left its site.", "HSE06": 2.2, "DD-r²SCAN": 2.31, "HISS": 2.46, "r²SCAN": 2.01}, {"member": "S_O in Hf₀.₅Zr₀.₅O₂ in hafnia's polar orthorhombic form, with Hf and Zr in alternate (001) planes", "note": "It lies on site 2 of O's 4 kinds (2 Hf and 1 Zr at a mean 2.11 Å in the crystal). +1 is never the stable charge. Its own record has further notes.", "HSE06": 2.7, "DD-r²SCAN": 2.81, "HISS": 3.08, "r²SCAN": 2.34}, {"member": "S_O in monoclinic HfO₂", "note": "It lies on site 2 of O's 2 kinds (3 Hf at a mean 2.08 Å in the crystal). +1 is never the stable charge. Its own record has further notes. In S_O(+2), S has left its site. In S_O(+1), S has left its site.", "HSE06": 2.31, "DD-r²SCAN": 2.42, "HISS": 2.57, "r²SCAN": 2.09}, {"member": "S_O in rock-salt MgO", "note": "Its own record has further notes. HSE06's and r²SCAN's rest on an extended curve.", "HSE06": 2.55, "DD-r²SCAN": 2.95, "HISS": 3.01}, {"member": "S_O in α-quartz SiO₂", "note": "Its own record has further notes. In S_O(+2), S has left its site. HSE06's rests on an extended curve. In r²SCAN the relaxation energy of S_O(+2) is from a calculated point that the curves leave out, where the carrier has partly spread."}, {"member": "S_O in α-Al₂O₃", "note": "+2 is never the stable charge. +1 is never the stable charge. Its own record has further notes.", "HSE06": 2.88, "DD-r²SCAN": 3.2, "HISS": 3.27, "r²SCAN": 2.49}]}, {"quantity": "the classical barrier to capturing an electron, in eV, where the level is in the gap and the curves give one under 2.5", "methods_and_checks": ["DFT, in supercells of 120 to 224 sites, with the screened hybrid HSE06, r²SCAN with 1/ε∞ of exact exchange (DD-r²SCAN), the middle-range hybrid HISS and plain r²SCAN. Each has its own band edges and its own curves, along the line between the two charges' minima. A small v is a vacancy. These missed their lab check: half of 16 in HSE06 were 0.12 to 2.3 eV where the measured activation energy is under 0.09, so a high one doesn't show that the real capture is slow."], "members": [{"member": "S_O in wurtzite ZnO", "note": "+1 is never the stable charge. Its own record has further notes. HSE06's, DD-r²SCAN's and HISS's rest on an extended curve.", "HSE06": 0.07, "DD-r²SCAN": 0.02, "HISS": 0.07}, {"member": "S_O in bixbyite In₂O₃", "note": "+1 is never the stable charge. Its own record has further notes. HSE06's is 0.2 to 0.4, by where the extension begins. DD-r²SCAN's and r²SCAN's rest on an extended curve."}, {"member": "S_O in rutile SnO₂", "note": "+2 is never the stable charge. +1 is never the stable charge. Its own record has further notes. DD-r²SCAN's, HISS's and r²SCAN's rest on an extended curve.", "DD-r²SCAN": 0.09}, {"member": "S_O in β-Ga₂O₃", "note": "It lies on site 1 of O's 3 kinds (3 Ga at a mean 1.91 Å in the crystal). +1 is never the stable charge. Its own record has further notes. HSE06's, DD-r²SCAN's, HISS's and r²SCAN's rest on an extended curve.", "HSE06": 0.03, "DD-r²SCAN": 0.0, "HISS": 0.01, "r²SCAN": 0.03}, {"member": "S_O in monoclinic ZrO₂", "note": "It lies on site 2 of O's 2 kinds (3 Zr at a mean 2.09 Å in the crystal). +1 is never the stable charge. Its own record has further notes. In S_O(+2), S has left its site. In S_O(+1), S has left its site. r²SCAN's rests on an extended curve. In HSE06 and HISS the carrier moves to other atoms on the way to the conduction band, and the curves follow it.", "r²SCAN": 0.01}, {"member": "S_O in Hf₀.₅Zr₀.₅O₂ in hafnia's polar orthorhombic form, with Hf and Zr in alternate (001) planes", "note": "It lies on site 2 of O's 4 kinds (2 Hf and 1 Zr at a mean 2.11 Å in the crystal). +1 is never the stable charge. Its own record has further notes. HSE06's, HISS's and r²SCAN's rest on an extended curve.", "HSE06": 0.02, "HISS": 0.02, "r²SCAN": 0.01}, {"member": "S_O in monoclinic HfO₂", "note": "It lies on site 2 of O's 2 kinds (3 Hf at a mean 2.08 Å in the crystal). +1 is never the stable charge. Its own record has further notes. In S_O(+2), S has left its site. In S_O(+1), S has left its site. HSE06's is 0.1 to 0.3, by where the extension begins. r²SCAN's rests on an extended curve."}, {"member": "S_O in rock-salt MgO", "note": "Its own record has further notes."}, {"member": "S_O in α-quartz SiO₂", "note": "Its own record has further notes. In S_O(+2), S has left its site. HSE06's is over 2.5."}, {"member": "S_O in α-Al₂O₃", "note": "+2 is never the stable charge. +1 is never the stable charge. Its own record has further notes."}]}, {"quantity": "the classical barrier to capturing a hole, in eV, where the level is in the gap and the curves give one under 2.5", "methods_and_checks": ["DFT, in supercells of 120 to 224 sites, with the screened hybrid HSE06, r²SCAN with 1/ε∞ of exact exchange (DD-r²SCAN), the middle-range hybrid HISS and plain r²SCAN. Each has its own band edges and its own curves, along the line between the two charges' minima. A small v is a vacancy. These missed their lab check: half of 16 in HSE06 were 0.12 to 2.3 eV where the measured activation energy is under 0.09, so a high one doesn't show that the real capture is slow."], "members": [{"member": "S_O in wurtzite ZnO", "note": "+1 is never the stable charge. Its own record has further notes."}, {"member": "S_O in bixbyite In₂O₃", "note": "+1 is never the stable charge. Its own record has further notes.", "HSE06": 0.02, "DD-r²SCAN": 0.0, "HISS": 0.0}, {"member": "S_O in rutile SnO₂", "note": "+2 is never the stable charge. +1 is never the stable charge. Its own record has further notes. r²SCAN's rests on an extended curve."}, {"member": "S_O in β-Ga₂O₃", "note": "It lies on site 1 of O's 3 kinds (3 Ga at a mean 1.91 Å in the crystal). +1 is never the stable charge. Its own record has further notes."}, {"member": "S_O in monoclinic ZrO₂", "note": "It lies on site 2 of O's 2 kinds (3 Zr at a mean 2.09 Å in the crystal). +1 is never the stable charge. Its own record has further notes. In S_O(+2), S has left its site. In S_O(+1), S has left its site.", "HSE06": 0.02, "DD-r²SCAN": 0.05, "HISS": 0.05, "r²SCAN": 0.02}, {"member": "S_O in Hf₀.₅Zr₀.₅O₂ in hafnia's polar orthorhombic form, with Hf and Zr in alternate (001) planes", "note": "It lies on site 2 of O's 4 kinds (2 Hf and 1 Zr at a mean 2.11 Å in the crystal). +1 is never the stable charge. Its own record has further notes.", "HSE06": 0.01, "DD-r²SCAN": 0.0, "HISS": 0.0}, {"member": "S_O in monoclinic HfO₂", "note": "It lies on site 2 of O's 2 kinds (3 Hf at a mean 2.08 Å in the crystal). +1 is never the stable charge. Its own record has further notes. In S_O(+2), S has left its site. In S_O(+1), S has left its site.", "HSE06": 0.01, "DD-r²SCAN": 0.03, "HISS": 0.03, "r²SCAN": 0.04}, {"member": "S_O in rock-salt MgO", "note": "Its own record has further notes."}, {"member": "S_O in α-quartz SiO₂", "note": "Its own record has further notes. In S_O(+2), S has left its site."}, {"member": "S_O in α-Al₂O₃", "note": "+2 is never the stable charge. +1 is never the stable charge. Its own record has further notes.", "HSE06": 0.07, "DD-r²SCAN": 0.0, "HISS": 0.04}]}]}